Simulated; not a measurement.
{"step": "CH2CH* → CH2C* + H*", "face": "C54-TiSi₂(111)", "about": "Part of a network of reactions for the thermal atomic layer deposition of TiSi2 on itself. The slab was cut from the crystal at rev-vdW-DF2's lattice (a = 4.805, b = 8.267, c = 8.541 Å), and is 6.9 Å thick, with its lowest 42% of atoms held and Si outermost. In rev-vdW-DF2 it had the lowest surface energy of 26 endings of 9 low-index faces that aren't polar, each in its smallest cell, at chemical potentials midway between those of the film's equilibria with its two neighbouring solids. In rev-vdW-DF2's tests of this slab with Cl, CO and an adatom, a finer k-mesh than the energies' moved an energy of adsorption by up to 0.01 eV (1.1%), a wider cell (where the site was the same) by 0.006 eV (0.5%), and more held layers by 0.04 eV (3.5%), where the percentages are of those energies' mean size. The film is taken to be this form of the crystal, though it may grow in another, or be amorphous.", "method": "Plane-wave PAW DFT in our DFT code. rev-vdW-DF2 made the structures and vibrations, from starts that learned potentials proposed, and r²SCAN+rVV10, optB88-vdW and RPBE are single points on those structures. optB88-vdW is close kin to rev-vdW-DF2, so their agreement shows little, and RPBE has no dispersion, so it binds large fragments too weakly. A star marks what is adsorbed. Each fragment is alone in its cell on a clean face, where a film that grows is crowded and rough. Energies are electronic, with no zero-point energy unless they say so. The slab is Ti24Si48, with its lowest 30 atoms held, in a cell of 1.36 nm² by 22.5 Å, with a dipole correction. Its k-mesh is 2×2 shifted for structures and 3×3 for energies, which are extrapolated from a Gaussian smearing of 0.2 eV. Each energy had a search for lower electronic states. rev-vdW-DF2's also tested for a magnet, and the other methods have spin only where it found one. Wavenumbers are with the slab held still, so by the reduced mass the stretch of a bond to one of its atoms is too low, by up to about half where that atom is much the lighter. Reactants and products are each at their lowest found, and apart, from runs that aren't among those timed here. Atoms count as bonded within 1.22 times the sum of their covalent radii plus 0.1 Å, and hollows of different stacking aren't told apart.", "search": "The learned potential PET-MAD began 18 scans and 40 guesses with the bonds half made, and refined the lowest, which it also tried at 24 other places. Another learned potential climbed from 32 copies of the lowest tops. DFT tried 3 of the lowest paths, and a lower one may exist. Moves between sites and conformers are taken to be faster than the step. One calculator jumped between all these structures, which is the likely cause of any warning on its trajectory's energy.", "known_errors": ["Against 15 barriers of small molecules on Ru, Rh, Ir and NiAl, derived from measurements (three are those of functionals that match molecular beams, one of them RPBE), the mean absolute error was 0.41 eV (46% of the mean size) in rev-vdW-DF2, 0.50 (55%) in r²SCAN+rVV10, 0.35 (39%) in optB88-vdW and 0.16 (18%) in RPBE. On average rev-vdW-DF2 put the 7 from the gas 0.56 eV (77%) too low, the 5 splittings on the surface 0.29 eV (31%) too low and the 3 recombinations 0.28 eV (22%) too high. In rev-vdW-DF2, 29 differences between them of over 0.2 eV (0.87 on average) were 58% off, and 86% had the right sign. So rev-vdW-DF2 missed our pass mark (0.2 eV and 25%, with differences under 50% off and 85% right in sign). RPBE met it. Trends between faces are barely tested. No measured case had a halogen, a precursor or a large ligand, or was on Mo or a silicide.", "A random 162 steps were searched again on PET-MAD alone, about three times as hard and from another seed. In rev-vdW-DF2 its top was over 0.1 eV lower (about 14% of a typical barrier) in 24, and that much higher in 11. Only 10 of the lower ones were converged saddles that lead to the products, and those were at most 0.5 eV lower.", "As a test of the program alone, VASP made r²SCAN+rVV10 single points on the same structures for 1099 steps of smaller fragments without spin. Its barriers differed from our DFT code's by a mean 0.004 eV (0.6% of their mean size), and by at most 0.03."], "outcome": "The top is a saddle that was converged on DFT's forces, with a negative curvature along its mode. DFT relaxations from its two sides gave the structures before and after it. Those could stop at 0.05 eV/Å, so either may be a shelf and no true minimum.", "top_above_the_reactants_eV": {"rev-vdW-DF2": 1.13, "r²SCAN+rVV10": 1.33, "optB88-vdW": 1.21, "RPBE": 1.24, "range": "0.20 eV, 16% of their mean size (0.20 eV without RPBE)"}, "reaction_energy_eV": {"rev-vdW-DF2": 0.31, "r²SCAN+rVV10": 0.4, "optB88-vdW": 0.3, "RPBE": 0.4, "range": "0.10 eV, 28% of their mean size (0.10 eV without RPBE)", "signs": "agree"}, "rates": {"about": "By transition-state theory, at kT/h over the highest in free energy of the top and the two sides, with no tunnelling, diffusion or count of equivalent paths. Where two fragments meet, a constant is per site, and is to be multiplied by both coverages. The adsorbate's atoms vibrate harmonically on a rigid slab, with imaginary modes and those under 50 cm⁻¹ raised to that, which understates the entropy of what is loosely bound.", "°C": [200, 300, 400], "forward": {"rev-vdW-DF2_zero_point_change_to_the_top_eV": -0.17, "rev-vdW-DF2_prefactor_over_the_top_at_300_°C_per_s": "9.7e+12", "log10_rate_constant_per_s": {"rev-vdW-DF2": [2.6, 4.5, 5.8], "r²SCAN+rVV10": [0.5, 2.8, 4.3], "optB88-vdW": [1.8, 3.8, 5.2], "RPBE": [1.5, 3.6, 5.0], "range": [2.1, 1.7, 1.5], "range_without_RPBE": [2.1, 1.7, 1.5]}}, "backward": {"rev-vdW-DF2_zero_point_change_to_the_top_eV": -0.07, "rev-vdW-DF2_prefactor_over_the_top_at_300_°C_per_s": "8.2e+12", "log10_rate_constant_per_s": {"rev-vdW-DF2": [4.8, 6.3, 7.3], "r²SCAN+rVV10": [3.7, 5.4, 6.5], "optB88-vdW": [3.9, 5.5, 6.7], "RPBE": [4.7, 6.2, 7.2], "range": [1.1, 0.9, 0.8], "range_without_RPBE": [1.1, 0.9, 0.8]}}}, "in_rev-vdW-DF2": {"apart": {"CH2CH*": "C to 1 Si and 1 Ti (×2)", "CH2C*": "C to 2 Si and 1 Ti; C to 1 Ti", "H*": "H to 1 Si and 1 Ti"}, "along_the_path": {"before": {"eV_against_the_top_on_the_structures_mesh": -0.39, "parting_C1–H2_Å": 1.14, "bonded": "C to 2 Si and 2 Ti; H to 1 Ti; C to 1 Si"}, "top": {"eV_against_the_top_on_the_structures_mesh": 0.0, "parting_C1–H2_Å": 1.57, "bonded": "C to 2 Si and 2 Ti; H to 1 Ti; C to 1 Si"}, "after": {"eV_against_the_top_on_the_structures_mesh": -0.52, "parting_C1–H2_Å": 2.58, "bonded": "C to 2 Si and 2 Ti; H to 1 Si and 2 Ti; C to 1 Si"}}, "at_the_top": {"bonds_to_the_slab_Å": {"C1–Si(s)": [1.9, 2.0], "C1–Ti(s)": [2.2, 2.32], "H2–Ti(s)": [1.84], "C3–Si(s)": [1.95]}, "own_bonds_Å": {"C1–C3": 1.5, "C3–H4": 1.1, "C3–H5": 1.09}, "bader_charge_e": -2.08, "bader_charges_e": {"C1": -1.49, "H2": -0.16, "C3": -0.5, "H4": 0.03, "H5": 0.04}, "work_function_eV": {"clean": 4.68, "with_it": 4.53}, "d_band_centre_of_the_bonded_atoms_when_clean_eV": 1.08, "largest_move_of_a_slab_atom_Å": 0.43, "wavenumbers_cm-1": "1071i 184 300 377 433 550 643 701 896 1005 1061 1392 1416 2945 3044", "structure_Å": "C1 0.00 0.00 0.16; H2 1.55 0.09 -0.10; C3 -0.02 0.54 1.56; H4 0.95 0.73 2.04; H5 -0.77 0.12 2.24; Ti(s) 0.92 0.66 -1.72; Ti(s) -2.00 -0.08 -0.99; Si(s) -0.12 -1.73 -0.60; Si(s) -0.62 1.90 0.31"}}, "run_times": ["a search for a fragment's poses with the learned potential PET-MAD (77 atoms): 231 s on 16 vCPUs (AMD EPYC).", "a search for a step's saddles with the learned potential PET-MAD (77 atoms): 501 s on 16 vCPUs (AMD EPYC).", "rev-vdW-DF2 search for a saddle and its ends in our DFT code, with the learned potential PET-MAD choosing the steps, 2 runs (77 atoms): 382 to 515 s each on 16 vCPUs (AMD EPYC).", "rev-vdW-DF2 relaxation of a slab in our DFT code (72 atoms): 25 s on 16 vCPUs (AMD EPYC).", "rev-vdW-DF2 single point on a slab in our DFT code, with a search for lower electronic states, 3 runs (72 to 77 atoms): 15 to 383 s each on 16 vCPUs (AMD EPYC).", "r²SCAN+rVV10 single point on a slab in our DFT code, with a search for lower electronic states, 2 runs (72 to 77 atoms): 68 to 163 s each on 16 vCPUs (AMD EPYC).", "optB88-vdW single point on a slab in our DFT code, with a search for lower electronic states, 2 runs (72 to 77 atoms): 23 to 72 s each on 16 vCPUs (AMD EPYC).", "RPBE single point on a slab in our DFT code, with a search for lower electronic states, 2 runs (72 to 77 atoms): 31 to 45 s each on 16 vCPUs (AMD EPYC).", "searches for saddles and their ends with a learned potential, and not DFT (77 atoms): 19 s on one shared H100.", "rev-vdW-DF2 force constants of an adsorbate by finite differences in our DFT code (77 atoms): 421 s on 16 vCPUs (AMD EPYC)."]}